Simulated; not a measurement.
{"formula": "AgAuF4", "space_group": "I4/mcm", "property": "point defect", "of": {"defect": "interstitial H"}, "method": {"name": "r²SCAN supercell at one k-point, searched from several starting structures in PBEsol, corrected for its size, and set against HSE06's band edges", "program": "VASP 6.6.1, with our DFT code for the band edges and the permittivity, and pydefect 0.10.1 for the correction", "known_error": "This sort of defect wasn't checked systematically, but donors' levels deeper than 0.1 eV were 0.4 eV from measured ones on average, and anion vacancies' 0.6 eV; formation energies were 0.5 eV off for Schottky and Frenkel pairs, nearly all in halides, and a like calculation of neutral oxygen vacancies was 0.8 eV off."}, "notes": ["Charges from +1 to −1 were calculated, in a supercell of 60 atoms whose images lie 10.5 Å apart. There, at one mean-value k-point, away from Γ, VASP relaxed twelve defect structures with PBEsol, and then, with r²SCAN, the best at each charge that the defect held. A relaxation stops, often at its first step in the second functional, once it is predicted to gain under 4 meV more in the first or 8 meV in the second, and that gain is counted. One that runs out of steps may have up to 50 meV left. The size correction (after Kumagai and Oba) uses a static permittivity of 5.6 to 6.9 by axis.", "The band edges are HSE06's, by our DFT code, 2.7 eV apart. Aligned by the mean electrostatic potential, HSE06's valence-band top lies 0.91 eV below r²SCAN's, and its conduction-band bottom 0.59 eV above r²SCAN's, whose gap is 1.17 eV with the supercell's settings. These values leave out spin–orbit coupling, which narrows the ground state's gap by 0.03 eV. Unless it is said below, a deep level stays put while those edges move, so its depth changes by that edge's shift.", "Only its likeliest places were calculated, so a lower one may have been missed. Only the nearest neighbours are listed, so longer bonds may be left out.", "The remaining notes are on the crystal's structure and ground state.", "r²SCAN puts Cu's and Ag's filled d levels too high, so such a compound's gap is typically 1 to 2 eV too narrow, and can close."], "caution": "Some of these results are doubtful; see the notes after them.", "structure": {"cell": {"a": 5.731, "c": 10.746}, "sites": [["Ag", "4a", 0, 0, 0.25], ["Au", "4d", 0, 0.5, 0], ["F", "16l", 0.1709, 0.6709, 0.1277]], "relaxed_in": "r²SCAN", "starting_structure": "a measured one from the Crystallography Open Database"}, "values": {"stable_charges": null, "transition_levels": null, "formation_energy_with_fermi_level_at_valence_band_top_eV": null, "formation_energy_with_fermi_level_in_mid_gap_eV": null}, "ground_state": {"method": "r²SCAN", "program": "our DFT code", "energy_above_hull_meV_per_atom": 0, "magnetic_order": "none"}, "notes_on_the_results": {"notes": ["The defect's levels aren't settled, since at a charge of −1 a run didn't finish or didn't settle.", "The study goes on without counting those runs of the defect, so none of the numbers below is settled. As the Fermi level rises through the gap, the defect's charge goes from +1 to 0, then −1. (+1/0) lies 1.10 eV above the valence-band top and 1.57 eV below the conduction-band bottom. (0/−1) lies 2.08 eV above the valence-band top and 0.58 eV below the conduction-band bottom. A missing state could only deepen the donor level.", "At a charge of +1, it has 2 F at 1.13 to 1.20 Å. At a charge of 0, with one unpaired electron and 61% of the atoms' spin on one Au, it has 1 F at 1.04 Å. At a charge of −1, it has 1 F at 1.08 Å.", "Formation energy, not settled: 1.43 eV with the Fermi level in mid-gap (0.34 eV at the valence-band top and 0.85 eV at the conduction-band bottom), under the conditions of growth that favour the defect most, with a chemical potential, counted from the element at 0 K, of −1.56 eV for H, in equilibrium with elemental Au and solid AgH₃F₄ (structure by analogy). Steam and other gaseous compounds are counted only as solids at 0 K, so in a crystal that hydrogen reduces easily the true energy is higher. From H₂ gas at 1000 K and 1 bar, whatever else that would form, H⁺ costs −0.52 eV with the Fermi level at the valence-band top.", "At a charge of +1 the defect can capture an electron from the conduction-band bottom, which frees 1.57 eV. Its luminescence isn't settled, since its levels aren't, so these numbers are only for information. The atoms then move, by 3.5 amu^½ Å in mass-weighted distance, and give 0.64 eV to phonons, so the emission peaks at 0.93 eV. Of that relaxation, 0.13 eV is the correction for the cell's size, mostly for the ions' polarisation beyond it. The motion and its forces are only those within the cell. By the forces that set off that motion, the phonons' mean energy is 41 meV, and so the Huang–Rhys factor is 16. That makes the band 0.38 eV wide at half its height in the cold, and 0.47 eV at 300 K. The two states' parabolas cross 0.33 eV up, which is the classical barrier to capture without light. Any error in HSE06's gap passes into these energies.", "At a charge of −1 at least one starting structure didn't settle, or rearranged the whole cell, and is left out."]}, "run_times": {"this_property": ["Our DFT code, r²SCAN single point, 2 runs (12 atoms): 8 s (75 k-points) and 9 s (245 k-points) on 4 vCPUs (AMD EPYC).", "Our DFT code, HSE06 single point with band energies (12 atoms, 5×5×5 k-mesh, bands at 1 k-point): 54 s on 16 vCPUs (AMD EPYC).", "Our DFT code, r²SCAN single point with band energies (12 atoms, 5×5×5 k-mesh, bands at 4 k-points): 8 s on 4 vCPUs (AMD EPYC).", "Our DFT code, r²SCAN DFPT Γ-point phonons, permittivity and Born charges with their ground state (12 atoms, 147 k-points, further k-points of its own for the field's response): 42 s on 16 vCPUs (AMD EPYC).", "pydefect, finite-size charge corrections, 12 runs: 2 to 3 s each on 4 vCPUs, summing to 32 s.", "Its runs, timed or not, include those on the perfect crystal, and any on an element, but not those behind its hull of competing phases."]}}